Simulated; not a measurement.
{"formula": "Na5AuP2", "space_group": "P6_3/mmc", "property": "spin–orbit splittings at the band edges", "method": {"name": "r²SCAN with spin–orbit coupling", "program": "dft", "known_error": "In our tests on 11 semiconductors with no atom heavier than tellurium, r²SCAN's split-off energies were typically 5% under the measured ones (in Carrier and Wei, arXiv:cond-mat/0403409), while its gaps are usually too narrow, and its spin splittings have had only one test against measurement (Sakano et al., arXiv:1205.3005)."}, "notes": ["The bands, and so the gap, were made self-consistent with spin–orbit coupling, with no atom moved.", "The crystal has an inversion, which with time reversal keeps every level twofold, so no band's spins are split."], "structure": {"cell": {"a": 4.98, "c": 17.349}, "sites": [["Na", "2c", "1/3", "2/3", 0.25], ["Na", "4e", 0, 0, 0.1374], ["Na", "4f", "1/3", "2/3", 0.051], ["Au", "2d", "1/3", "2/3", 0.75], ["P", "4f", "1/3", "2/3", 0.6139]], "relaxed_in": "r²SCAN", "starting_structure": "a calculated one, made by putting other elements into a structure from the Materials Project or the Crystallography Open Database and relaxing it with the learned potential PET-OMat"}, "values": {"r²SCAN_gap_without_the_coupling_eV": 0.72, "r²SCAN_gap_with_the_coupling_eV": 0.64, "valence_top_at": "Γ", "conduction_bottom_at": "M", "valence_spin_splitting_meV": 0, "valence_spin_splitting_coefficient_α_eV_Å": 0, "conduction_spin_splitting_meV": 0, "conduction_spin_splitting_coefficient_α_eV_Å": 0}, "ground_state": {"method": "r²SCAN", "program": "dft", "energy_above_hull_meV_per_atom": 0, "magnetic_order": "none"}, "notes_on_the_results": {"notes": ["Without the coupling, neither edge is a threefold level that lies clear of the other bands, so no split-off energy is given.", "The remaining notes are on the crystal's structure and ground state.", "At its size, the gap in r²SCAN is typically 20 to 40% too narrow, by our tests, and can be under half the real one."]}, "run_times": {"this_property": ["r²SCAN+SOC single point with band energies (16 atoms, 72 k-points, with a search for the band edges over many further k-points): 20 s on 16 vCPUs (Intel Xeon)."]}}